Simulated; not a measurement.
{"series": "decomposition of an adsorbed fragment, as the crystal changes (reaction: BH* → B* + H*; face: (001)-2×1; cover of the other sites: none; strain: that of growth on Si; bridging neighbouring atoms of two dimers in one row (Si and Si))", "what_changes": "the crystal", "about": "These values are gathered from the members' own records, and the series may have further members that aren't given here. A pair of members is compared in the methods that have both. The methods disagree on it if two put it in opposite orders, each by more than any stated margin, and it's otherwise too close to tell if one is within that margin. Signs are counted likewise. A percentage is null where the mean size is within the margin. Agreement between methods doesn't show that they're right.", "quantities": [{"quantity": "the barrier from the lowest earlier minimum on the surface to the saddle, in eV", "methods_and_checks": ["Plane-wave PAW DFT on slabs in the DFT code, with no zero-point terms. A learned potential proposed the structures, r²SCAN+rVV10 converged them, and any other method is a single point on those. This sort of step missed our check against measurements. Against a barrier that we estimated from the measured lifetime of SiH₃ on Si(001) and an assumed prefactor, with zero-point terms added and the lowest of our mechanisms, r²SCAN+rVV10 was 0.34 eV too low (36% of its size). On the same structures the error was 0.34 eV (37%) in HSE06-D3(BJ), 0.53 eV (56%) in rev-vdW-DF2, 0.40 eV (43%) in RPBE. RPBE has no dispersion term, so can put a state that dispersion binds, as it does a large adsorbed molecule, far too high. The methods' agreement is therefore also counted without it."], "members": [{"member": "Si", "note": "Its own record lists a doubt. The program warned of one of its states in HSE06-D3(BJ).", "r²SCAN+rVV10": 2.03, "HSE06-D3(BJ)": 2.21, "rev-vdW-DF2": 1.89, "RPBE": 1.88}, {"member": "Si₀.₅Ge₀.₅", "note": "Its own record lists a doubt.", "r²SCAN+rVV10": 2.05, "HSE06-D3(BJ)": 2.19, "rev-vdW-DF2": 1.95, "RPBE": 1.96}], "agreement": {"margin": 0.03, "all methods but RPBE": {"on_each_member's_sign": {"agree": 2, "disagree": 0}, "on_each_pair's_order": {"agree": 0, "disagree": 0, "too_close_to_tell": 1}}, "all methods": {"on_each_member's_sign": {"agree": 2, "disagree": 0}, "on_each_pair's_order": {"agree": 0, "disagree": 0, "too_close_to_tell": 1}}, "HSE06-D3(BJ) against r²SCAN+rVV10": {"on_each_member's_sign": {"agree": 2, "disagree": 0}, "on_each_pair's_order": {"agree": 0, "disagree": 0, "too_close_to_tell": 1}, "mean_difference": 0.16, "mean_absolute_difference_as_percent_of_the_mean_size": 7.8, "mean_absolute_difference_in_changes_between_members_as_percent_of_their_mean_size": null}, "rev-vdW-DF2 against r²SCAN+rVV10": {"on_each_member's_sign": {"agree": 2, "disagree": 0}, "on_each_pair's_order": {"agree": 0, "disagree": 0, "too_close_to_tell": 1}, "mean_difference": -0.12, "mean_absolute_difference_as_percent_of_the_mean_size": 5.9, "mean_absolute_difference_in_changes_between_members_as_percent_of_their_mean_size": null}, "RPBE against r²SCAN+rVV10": {"on_each_member's_sign": {"agree": 2, "disagree": 0}, "on_each_pair's_order": {"agree": 0, "disagree": 0, "too_close_to_tell": 1}, "mean_difference": -0.12, "mean_absolute_difference_as_percent_of_the_mean_size": 5.9, "mean_absolute_difference_in_changes_between_members_as_percent_of_their_mean_size": null}}}, {"quantity": "the largest rise on the whole way from the reactants to the products, any desorption included, in eV", "methods_and_checks": ["Plane-wave PAW DFT on slabs in the DFT code, with no zero-point terms. A learned potential proposed the structures, r²SCAN+rVV10 converged them, and any other method is a single point on those. This sort of step missed our check against measurements. Against a barrier that we estimated from the measured lifetime of SiH₃ on Si(001) and an assumed prefactor, with zero-point terms added and the lowest of our mechanisms, r²SCAN+rVV10 was 0.34 eV too low (36% of its size). On the same structures the error was 0.34 eV (37%) in HSE06-D3(BJ), 0.53 eV (56%) in rev-vdW-DF2, 0.40 eV (43%) in RPBE. RPBE has no dispersion term, so can put a state that dispersion binds, as it does a large adsorbed molecule, far too high. The methods' agreement is therefore also counted without it."], "members": [{"member": "Si", "note": "Its own record lists a doubt. The program warned of one of its states in HSE06-D3(BJ).", "r²SCAN+rVV10": 2.03, "HSE06-D3(BJ)": 2.21, "rev-vdW-DF2": 1.89, "RPBE": 1.88}, {"member": "Si₀.₅Ge₀.₅", "note": "Its own record lists a doubt.", "r²SCAN+rVV10": 2.05, "HSE06-D3(BJ)": 2.19, "rev-vdW-DF2": 1.95, "RPBE": 1.96}], "agreement": {"margin": 0.03, "all methods but RPBE": {"on_each_member's_sign": {"agree": 2, "disagree": 0}, "on_each_pair's_order": {"agree": 0, "disagree": 0, "too_close_to_tell": 1}}, "all methods": {"on_each_member's_sign": {"agree": 2, "disagree": 0}, "on_each_pair's_order": {"agree": 0, "disagree": 0, "too_close_to_tell": 1}}, "HSE06-D3(BJ) against r²SCAN+rVV10": {"on_each_member's_sign": {"agree": 2, "disagree": 0}, "on_each_pair's_order": {"agree": 0, "disagree": 0, "too_close_to_tell": 1}, "mean_difference": 0.16, "mean_absolute_difference_as_percent_of_the_mean_size": 7.8, "mean_absolute_difference_in_changes_between_members_as_percent_of_their_mean_size": null}, "rev-vdW-DF2 against r²SCAN+rVV10": {"on_each_member's_sign": {"agree": 2, "disagree": 0}, "on_each_pair's_order": {"agree": 0, "disagree": 0, "too_close_to_tell": 1}, "mean_difference": -0.12, "mean_absolute_difference_as_percent_of_the_mean_size": 5.9, "mean_absolute_difference_in_changes_between_members_as_percent_of_their_mean_size": null}, "RPBE against r²SCAN+rVV10": {"on_each_member's_sign": {"agree": 2, "disagree": 0}, "on_each_pair's_order": {"agree": 0, "disagree": 0, "too_close_to_tell": 1}, "mean_difference": -0.12, "mean_absolute_difference_as_percent_of_the_mean_size": 5.9, "mean_absolute_difference_in_changes_between_members_as_percent_of_their_mean_size": null}}}, {"quantity": "the reaction energy, in eV", "methods_and_checks": ["Plane-wave PAW DFT on slabs in the DFT code, with no zero-point terms. A learned potential proposed the structures, r²SCAN+rVV10 converged them, and any other method is a single point on those. This sort of step missed our check against measurements. Against a barrier that we estimated from the measured lifetime of SiH₃ on Si(001) and an assumed prefactor, with zero-point terms added and the lowest of our mechanisms, r²SCAN+rVV10 was 0.34 eV too low (36% of its size). On the same structures the error was 0.34 eV (37%) in HSE06-D3(BJ), 0.53 eV (56%) in rev-vdW-DF2, 0.40 eV (43%) in RPBE. RPBE has no dispersion term, so can put a state that dispersion binds, as it does a large adsorbed molecule, far too high. The methods' agreement is therefore also counted without it."], "members": [{"member": "Si", "note": "Its own record lists a doubt. The program warned of one of its states in rev-vdW-DF2 and RPBE.", "r²SCAN+rVV10": 0.45, "HSE06-D3(BJ)": 0.61, "rev-vdW-DF2": 0.53, "RPBE": 0.5}, {"member": "Si₀.₅Ge₀.₅", "note": "Its own record lists a doubt.", "r²SCAN+rVV10": 0.62, "HSE06-D3(BJ)": 0.78, "rev-vdW-DF2": 0.7, "RPBE": 0.69}], "agreement": {"margin": 0.03, "all methods but RPBE": {"on_each_member's_sign": {"agree": 2, "disagree": 0}, "on_each_pair's_order": {"agree": 1, "disagree": 0}}, "all methods": {"on_each_member's_sign": {"agree": 2, "disagree": 0}, "on_each_pair's_order": {"agree": 1, "disagree": 0}}, "HSE06-D3(BJ) against r²SCAN+rVV10": {"on_each_member's_sign": {"agree": 2, "disagree": 0}, "on_each_pair's_order": {"agree": 1, "disagree": 0}, "mean_difference": 0.16, "mean_absolute_difference_as_percent_of_the_mean_size": 29.9, "mean_absolute_difference_in_changes_between_members_as_percent_of_their_mean_size": 0.0}, "rev-vdW-DF2 against r²SCAN+rVV10": {"on_each_member's_sign": {"agree": 2, "disagree": 0}, "on_each_pair's_order": {"agree": 1, "disagree": 0}, "mean_difference": 0.08, "mean_absolute_difference_as_percent_of_the_mean_size": 15.0, "mean_absolute_difference_in_changes_between_members_as_percent_of_their_mean_size": 0.0}, "RPBE against r²SCAN+rVV10": {"on_each_member's_sign": {"agree": 2, "disagree": 0}, "on_each_pair's_order": {"agree": 1, "disagree": 0}, "mean_difference": 0.06, "mean_absolute_difference_as_percent_of_the_mean_size": 11.2, "mean_absolute_difference_in_changes_between_members_as_percent_of_their_mean_size": 11.8}}}]}